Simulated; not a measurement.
{"formula": "La6Cu5Au", "space_group": "Immm", "property": "relaxed structure and formation energy", "method": {"name": "r²SCAN", "program": "dft", "known_error": "On alloys and other crystals with few anions or none in our tests, it missed measured formation enthalpies by 0.05 eV per atom and volumes by 1.5% on average. Its competing phases and elements may have used any of our builds. Put on one zero, their energies agreed within 0.13 meV per atom in nine of ten, but about one magnetic run in fifty ended in another state."}, "notes": ["A learned potential took the relaxation's first steps, and DFT finished it. No distortion of lower symmetry was looked for, except any that an order of spins or orbitals brings, so the crystal may be unstable against one.", "The values with spin–orbit coupling rest on a further run, with no atom moved. All the others leave it out.", "The hull is built from a list of measured and predicted phases of these elements, in the same method. Most of those were relaxed by a learned potential and then loosely by DFT, which in a few left the potential's cell as it was.", "In our tests the cohesive energies of 22 transition metals missed by 0.4 eV per atom on average, and a compound carries its elements' errors in proportion.", "The states at the Fermi level are averaged over about 0.1 eV.", "A label such as La1 counts that element's sites, in the structure's order.", "The formation energy is relative to double hcp La, fcc Cu and fcc Au.", "Our list of phases has no other structure of this formula, so none was compared."], "structure": {"cell": {"a": 5.187, "b": 7.355, "c": 15.567}, "sites": [["La", "4g", 0, 0.2438, 0], ["La", "8l", 0, 0.2534, 0.3309], ["Cu", "2b", 0, 0.5, 0.5], ["Cu", "4i", 0, 0, 0.1658], ["Cu", "4j", 0.5, 0, 0.3321], ["Au", "2c", 0.5, 0.5, 0]], "relaxed_in": "r²SCAN", "before_relaxation": {"source": "a calculated one from the Alexandria database", "space_group": "Immm", "cell": {"a": 5.226, "b": 7.323, "c": 15.655}, "sites": [["La", "4g", 0, 0.243, 0], ["La", "8l", 0, 0.2537, 0.331], ["Cu", "2b", 0, 0.5, 0.5], ["Cu", "4i", 0, 0, 0.1665], ["Cu", "4j", 0.5, 0, 0.3329], ["Au", "2c", 0.5, 0.5, 0]]}}, "values": {"formation_energy_eV_per_atom": -0.23, "energy_above_hull_meV_per_atom": 57, "cohesive_energy_eV_per_atom": 4.1, "band_gap_eV": 0.0, "states_at_fermi_level_per_eV_per_atom": 0.75, "unenhanced_sommerfeld_coefficient_mJ_per_K2_per_mol_of_atoms": 1.77, "density_g_per_cm3": 7.54, "volume_Å3_per_atom": 24.75, "magnetic_order": "none", "formation_energy_with_spin_orbit_eV_per_atom": -0.236, "band_gap_with_spin_orbit_eV": 0.0, "states_at_fermi_level_with_spin_orbit_per_eV_per_atom": 0.75, "dimensions_of_bonding": 3, "is_polar": false, "nearest_neighbours_Å": {"La–Cu": 3.12, "La–Au": 3.21}, "neighbours": {"La1": "6 Cu (2 at 3.14, 2 at 3.15 and 2 at 3.22 Å), 2 Au at 3.21 Å and 6 La (1 at 3.59, 4 at 3.70 and 1 at 3.77 Å)", "La2": "7 Cu at 3.12 to 3.20 Å, 1 Au at 3.23 Å and 6 La at 3.61 to 3.73 Å", "Cu1": "8 La (4 at 3.15 and 4 at 3.20 Å)", "Cu2": "8 La (2 at 3.14 and 6 at 3.17 Å) [cube]", "Cu3": "8 La (2 at 3.12, 4 at 3.19 and 2 at 3.22 Å)", "Au": "8 La (4 at 3.21 and 4 at 3.23 Å)"}, "shortest_distances_of_other_pairs_Å": {"Cu–Cu": 3.66, "Cu–Au": 3.68}, "lowest_mixture_of_other_formulas": [{"formula": "LaCu", "space_group": "Pnma", "share_of_atoms": 0.5, "formation_energy_eV_per_atom": -0.162, "structure_is_from": "the Materials Project"}, {"formula": "La2Au", "space_group": "Pnma", "share_of_atoms": 0.25, "formation_energy_eV_per_atom": -0.632, "structure_is_from": "the Materials Project"}, {"formula": "LaCu2", "space_group": "P6/mmm", "share_of_atoms": 0.25, "formation_energy_eV_per_atom": -0.195, "structure_is_from": "the Materials Project"}], "energy_above_that_mixture_meV_per_atom": 57}, "notes_on_the_results": {"notes": ["No lower state came from starting with parallel or opposed spins."]}, "run_times": {"relaxation_and_ground_state": ["The learned potential PET-MAD, first guess at the structure, which DFT may not use (12 atoms): 13 s on 4 vCPUs (AMD EPYC).", "r²SCAN single point, 8 runs (12 atoms): from 16 s to 66 s (both of those: 120 k-points, spin-polarised, light settings) on 4 vCPUs, summing to 5.1 min.", "r²SCAN single point, 3 runs: from 18 s (24 atoms, 60 k-points, spin-polarised, light settings) to 24 s (12 atoms, 320 k-points) on 16 vCPUs, summing to 63 s.", "r²SCAN relaxation, 2 runs (12 atoms): 20 s (320 k-points, 4 steps) and 26 s (135 k-points, 5 steps) on 16 vCPUs (Intel Xeon).", "r²SCAN single point with band energies (12 atoms, 144 k-points, bands at 136 k-points): 62 s on 16 vCPUs (Intel Xeon).", "r²SCAN single point with density of states (12 atoms, 72 k-points, 576-point k-mesh for the density of states): 11 s on 16 vCPUs (AMD EPYC).", "r²SCAN+SOC single point with density of states (12 atoms, 72 k-points, 576-point k-mesh for the density of states): 51 s on 16 vCPUs (AMD EPYC).", "Together these used 84 vCPU-minutes."]}}